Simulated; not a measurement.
{"formula": "Sr2B5O9(OH)·H2O", "space_group": "P1", "property": "point defect", "of": {"defect": "interstitial H"}, "method": {"name": "DD-RSH-CAM supercell at one k-point, with the atoms held where r²SCAN left them after a search in PBEsol, and corrected for its size", "program": "VASP 6.6.1, with our DFT code for the band gap and the permittivities, and pydefect 0.10.1 for the correction", "known_error": "Hydrogen's levels were 0.13 eV from measured ones on average in eight semiconductors, though in wide gaps it came out deep where a shallow state is also seen."}, "notes": ["Charges from +1 to −1 were calculated, in a supercell of 126 atoms whose images lie 11.2 Å apart. There, at one mean-value k-point, away from Γ, VASP relaxed ten defect structures with PBEsol, and then, with r²SCAN, the best at each charge that the defect held. A relaxation stops, often at its first step in the second functional, once it is predicted to gain under 4 meV more in the first or 8 meV in the second, and that gain is counted. One that runs out of steps may have up to 50 meV left. The size correction (after Kumagai and Oba) uses a static permittivity of 6.6 to 8.7 by axis.", "Only its likeliest places were calculated, so a lower one may have been missed. Only the nearest neighbours are listed, so longer bonds may be left out.", "In our tests on nine oxides of Zn, Cd or main-group metals, DD-RSH-CAM's gap was always wider than the measured one, by 0.7 eV on average. So this gap may be too wide, and levels may lie nearer one edge or both than is given.", "The remaining notes are on the crystal's structure and ground state.", "The gap in r²SCAN is typically 20 to 30% too narrow, by our tests."], "caution": "Some of these results are doubtful; see the notes after them.", "structure": {"cell": {"a": 6.495, "b": 6.512, "c": 11.329, "alpha": 88.33, "beta": 86.12, "gamma": 61.37}, "sites": [["Sr", "1a", 0, 0, 0], ["Sr", "1a", 0.0033, 0.813, 0.4759], ["Sr", "1a", 0.4132, 0.9532, 0.6879], ["Sr", "1a", 0.4126, 0.4544, 0.1946], ["H", "1a", 0.925, 0.6468, 0.7259], ["H", "1a", 0.9633, 0.2597, 0.2273], ["H", "1a", 0.8685, 0.2076, 0.7617], ["H", "1a", 0.8976, 0.7481, 0.2353], ["H", "1a", 0.9232, 0.9395, 0.7349], ["H", "1a", 0.9198, 1.0316, 0.233], ["B", "1a", 0.3119, 0.3432, 0.9563], ["B", "1a", 0.353, 0.1617, 0.4163], ["B", "1a", 0.4028, 0.4138, 0.7477], ["B", "1a", 0.4158, 0.9181, 0.2393], ["B", "1a", 0.4949, 0.6029, 0.9089], ["B", "1a", 0.493, 0.4109, 0.5218], ["B", "1a", 0.5301, 0.9153, 0.0144], ["B", "1a", 0.5754, 0.7247, 0.4329], ["B", "1a", 0.8715, 0.5236, 0.9949], ["B", "1a", 0.9055, 0.3313, 0.4746], ["O", "1a", 0.0163, 0.7919, 0.2487], ["O", "1a", 0.0963, 0.3571, 0.0148], ["O", "1a", 0.1381, 0.1691, 0.4789], ["O", "1a", 0.3097, 0.3139, 0.8276], ["O", "1a", 0.3185, 0.5623, 0.9772], ["O", "1a", 0.3363, 0.1367, 0.2852], ["O", "1a", 0.3727, 0.372, 0.4266], ["O", "1a", 0.3987, 0.3584, 0.6333], ["O", "1a", 0.4004, 0.881, 0.1228], ["O", "1a", 0.4413, 0.8475, 0.9156], ["O", "1a", 0.441, 0.6571, 0.5192], ["O", "1a", 0.497, 0.5499, 0.7811], ["O", "1a", 0.5033, 0.7252, 0.3109], ["O", "1a", 0.5109, 0.1457, 0.0079], ["O", "1a", 0.5511, 0.9525, 0.4603], ["O", "1a", 0.7306, 0.4449, 0.9512], ["O", "1a", 0.7499, 0.2541, 0.5118], ["O", "1a", 0.7867, 0.7529, 0.0234], ["O", "1a", 0.8305, 0.5535, 0.4344], ["O", "1a", 0.8507, 0.2111, 0.2076], ["O", "1a", 0.8512, 0.7934, 0.6846], ["O", "1a", 0.9887, 0.0471, 0.7706]], "relaxed_in": "r²SCAN", "starting_structure": "a measured one from the Crystallography Open Database"}, "values": {"host_band_gap_eV": 9.53, "stable_charges": [1, -1], "transition_levels": [{"charges": "+1/-1", "above_valence_band_eV": 6.03, "below_conduction_band_eV": 3.51}]}, "ground_state": {"method": "r²SCAN", "program": "our DFT code", "energy_above_hull_meV_per_atom": 0, "magnetic_order": "none"}, "notes_on_the_results": {"notes": ["VASP then ran DD-RSH-CAM on three of the defect's structures and on the perfect cell, with the atoms held. Those are the states that were stable in r²SCAN or might become so, and the hybrid hasn't tested any other charge. The valence-band top is the perfect cell's highest level, moved by r²SCAN's step from its k-point to the true top, and the gap of 9.5 eV is DD-RSH-CAM's by our DFT code. DD-RSH-CAM's share of exact exchange falls from 100% at short range to 38% at long range, which is the inverse of the crystal's electronic permittivity, and is half way between at 0.3 Å.", "As the Fermi level rises through the gap, the defect's charge goes from +1 to −1. (+1/−1) lies 6.03 eV above the valence-band top and 3.51 eV below the conduction-band bottom. It takes more than one electron at once (negative U), and there the charge 0 lies 1.37 eV higher.", "Counting from the valence-band top, the study from r²SCAN's energies, in HSE06's gap of 7.0 eV, has (+1/−1) at 4.01 eV. That puts (+1/−1) 2.94 eV below HSE06's conduction-band bottom.", "At a charge of +1, it has 1 O at 1.01 Å, and one H atom has moved 0.9 Å off its site. At a charge of −1, it has 1 B at 1.27 Å.", "At a charge of +1, DD-RSH-CAM leaves a force of 1.2 eV/Å, net of any in the perfect cell, on an atom, so that state might gain up to some tenths of an eV by relaxing.", "Another form of this crystal is 4 meV per atom lower, so this one may be unstable to a distortion that this supercell can't hold."]}, "run_times": {"this_property": ["Our DFT code, r²SCAN DFPT permittivity and Born charges with their ground state (42 atoms, 24 k-points, further k-points of its own for the field's response): 40 s on 16 vCPUs (Intel Xeon).", "Our DFT code, RPA@r²SCAN dielectric matrix at one q-point with its ground state (42 atoms, 4 k-points, 1,751 empty bands, 150 eV screening cutoff): 3.5 min on 16 vCPUs (Intel Xeon).", "Our DFT code, DD-RSH-CAM single point (42 atoms, 18 k-points): 3.5 min on 16 vCPUs (Intel Xeon).", "Our DFT code, DD-RSH-CAM's screened stand-in single point with band energies (42 atoms, 18 k-points, bands at 2 k-points): 5.5 min on 16 vCPUs (Intel Xeon).", "Our DFT code, r²SCAN single point (42 atoms, 24 k-points): 6 s on 16 vCPUs (AMD EPYC).", "Our DFT code, HSE06 single point with band energies (42 atoms, 18 k-points, bands at 2 k-points): 2.1 min on 16 vCPUs (AMD EPYC).", "Our DFT code, r²SCAN single point with band energies (42 atoms, 60 k-points, bands at 4 k-points): 10 s on 16 vCPUs (AMD EPYC).", "Our DFT code, r²SCAN DFPT Γ-point phonons, permittivity and Born charges with their ground state (42 atoms, 24 k-points, further k-points of its own for the field's response): 2.0 min on 16 vCPUs (AMD EPYC).", "pydefect, finite-size charge corrections, 13 runs: 2 to 3 s each on 4 vCPUs (AMD EPYC), summing to 28 s.", "Its runs, timed or not, include those on the perfect crystal, and the semilocal search for the defect's structures."]}}